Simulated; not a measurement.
{"formula": "MoBe22", "space_group": "Fd-3m", "property": "optical response and colour of a metal", "method": {"name": "r²SCAN", "program": "dft", "known_error": "In our tests on 21 metals, its reflectance near 633 nm missed the measured one by 4 percentage points in the median, but by 19 to 28 in copper, TiN and AuAl₂, and in an earlier test by 38 in VN."}, "notes": ["The spectrum is that of independent particles, without local fields or spin–orbit coupling. The free electrons' damping isn't calculated, but taken as 0.1 eV. The transitions between bands are smeared by 0.1 eV, and their lifetimes, which would smooth peaks and dips, are left out.", "A reflectance is a flat surface's at normal incidence, and the colour is that of its mirror reflection in daylight. They and ε are means over polarisations. The film is free-standing and has that mean ε, and the sunlight is AM1.5G. The sphere is far smaller than the wavelength, and a value for a range is a mean over photon energy. The dip is the lowest clear local minimum from 390 to 750 nm, and its place is only rough.", "The lowest plasmon is taken as the first energy at which ε₁ rises through zero with an ε₂ under 2, or under 5 if that zero is sharp. The strongest peak of energy loss can lie far higher. Over 8 eV ε₁ often grazes zero, so the plasmon can be many eV wide, and another zero could have counted. Its energy hasn't been tested against measurement."], "structure": {"origin_choice": 2, "cell": {"a": 11.557}, "sites": [["Mo", "8a", 0.125, 0.125, 0.125], ["Be", "16c", 0, 0, 0], ["Be", "16d", 0.5, 0.5, 0.5], ["Be", "48f", 0.4903, 0.125, 0.125], ["Be", "96g", 0.0597, 0.0597, 0.3241]], "relaxed_in": "r²SCAN", "starting_structure": "a calculated one from the Materials Project"}, "values": {"unscreened_plasma_energy_of_free_electrons_eV": 3.81, "lowest_plasmon_eV": 19.62, "interband_onset_eV": null, "reflectance_percent": {"450 nm": 49, "550 nm": 59, "633 nm": 59, "650 nm": 57}, "permittivity_at_633_nm": {"ε1": 4.4, "ε2": 33}, "dip_in_reflectance": {"wavelength_nm": 690, "reflectance_percent": 54}, "interband_ε2": {"0.5 eV": 42, "0.75 eV": 30, "1 eV": 27, "1.25 eV": 31, "1.5 eV": 32, "2 eV": 32, "3 eV": 16, "5 eV": 11}, "colour_CIELAB": {"L*": 81, "a*": -2, "b*": 8, "C*": 8}, "sunlight_absorbed_by_an_opaque_piece_percent": 43, "daylight_through_a_10_nm_film_percent": 18, "absorption_of_a_small_sphere_in_water_um2_per_um3": {"400 to 700 nm": 13, "700 to 1350 nm": 4.3}, "mean_interband_ε2_from_800_to_2500_nm": 31}, "ground_state": {"method": "r²SCAN", "program": "dft", "energy_above_hull_meV_per_atom": 21, "magnetic_order": "none"}, "notes_on_the_results": {"notes": ["The DFT code found the electrons' ground state again for the spectrum, with its own PAW datasets, at the structure that an earlier build had relaxed. The spectrum's ε₁ includes, at each photon energy, the part from the empty bands above those that are summed, and from the atoms' cores where their datasets allow that.", "The mean ε₁ first rises through zero at 0.83 eV, but with an ε₂ of 32 that is too damped to count as a plasmon. The lowest zero that is sharp, or has little loss, is the plasmon at 19.62 eV.", "The mean ε₂ of the transitions between bands is already over 1 at 0.3 eV, the lowest energy that is looked at, so no onset is given. A clear window, in which it stays under 1 just above the plasmon, is looked for only where the plasmon lies under 5 eV.", "The absorption of a small sphere of it in water has no strong, clear peak between 0.5 and 5 eV, but rises to 48 μm² per μm³ by 5 eV. The sphere's plasmon needs ε₁ near −3.5 and a small ε₂."]}, "run_times": {"this_property": ["r²SCAN single point with independent-particle optics (46 atoms, 6×6×6 k-mesh, 151 empty bands, k·p interpolation between the k-points): 65 s on 16 vCPUs (Intel Xeon)."]}}